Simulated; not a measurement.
{"formula": "RbIBr", "space_group": "I4/mmm", "property": "Bader charges", "method": {"name": "r²SCAN+rVV10, with Bader's analysis of the density", "program": "our DFT code", "known_error": "In our tests on over 100 crystals, our DFT code's and VASP's mean charges of an element differed by 0.01 e in the median, and by about 0.3 e at most, in perchlorates, where our DFT code's match a calculation with all the electrons."}, "notes": ["A Bader charge is not an oxidation state: in a salt it's usually smaller, and in an alloy it also counts how the atoms share the space.", "Our own script averages the atoms' charges, and gives any maximum of the density on a bond between two like atoms of a non-metal or metalloid to those atoms.", "The values leave out spin–orbit coupling.", "The remaining notes are on the crystal's structure and ground state.", "The gap of a halide in r²SCAN+rVV10 is typically 25 to 35% too narrow, by our tests.", "With spin–orbit coupling a gap in r²SCAN+rVV10 is usually too narrow, so it needn't be nearer the real one than the gap without."], "caution": "The crystal's structure or ground state is in some doubt; see the notes after the results.", "structure": {"cell": {"a": 4.667, "c": 23.324}, "sites": [["Rb", "4e", 0, 0, 0.1581], ["I", "4e", 0, 0, 0.4396], ["Br", "4e", 0, 0, 0.3061]], "relaxed_in": "r²SCAN+rVV10", "starting_structure": "a calculated one, made by putting other elements into a structure from the Materials Project or the Crystallography Open Database and relaxing it with the learned potential PET-OMat"}, "values": {"mean_charges_e": {"Rb": 0.84, "I": -0.15, "Br": -0.7}, "mean_basin_volumes_Å3": {"Rb": 28.9, "I": 51.1, "Br": 41.4}}, "ground_state": {"method": "r²SCAN+rVV10", "program": "our DFT code", "energy_above_hull_meV_per_atom": 21, "magnetic_order": "none"}, "notes_on_the_results": {"notes": ["The basins leave out 4% of the cell, where the density is under 0.001 electrons per bohr³.", "The remaining notes are on the crystal's structure and ground state.", "Learned potentials relaxed some other structures of this formula and put them higher, and DFT didn't calculate them, so one may still be lower."]}, "run_times": {"this_property": ["Our DFT code, r²SCAN+rVV10 single point with Bader charges (6 atoms, 144 k-points): 23 s on 4 vCPUs (Intel Xeon)."]}}